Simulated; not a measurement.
{"formula": "Y2Ag7Al3", "space_group": "P2/m", "property": "electric field gradients and quadrupole couplings", "method": {"name": "r²SCAN", "program": "dft", "known_error": "In our tests on 74 crystals, 83 quadrupole couplings of various elements lay typically 10% from the measured ones, and within 25% four times in five, though small ones can be far off."}, "notes": ["The gradients are for atoms at rest. Vzz is the tensor's principal value of largest size. A coupling is the size of eQVzz/h, for the isotope's tabulated quadrupole moment Q (Stone, IAEA, INDC(NDS)-0833, 2021). A site's number counts its element's sites in the structure's order."], "caution": "Some of these results are doubtful; see the notes after them.", "values": {"sites": {"Y": {"Vzz_1e21_V_per_m2": 5.43, "asymmetry": 0.2}, "Ag1": {"Vzz_1e21_V_per_m2": 7.11, "asymmetry": 0.27}, "Ag2": {"Vzz_1e21_V_per_m2": 8.92, "asymmetry": 0.26}, "Ag3": {"Vzz_1e21_V_per_m2": 4.23, "asymmetry": 0.97}, "Ag4": {"Vzz_1e21_V_per_m2": -5.24, "asymmetry": 0.33}, "Ag5": {"Vzz_1e21_V_per_m2": -3.74, "asymmetry": 0.37}, "Al1": {"Vzz_1e21_V_per_m2": -0.58, "asymmetry": 0.99, "isotope": "27Al", "quadrupole_coupling_size_MHz": 2.05, "highest_NQR_line_MHz": 0.543}, "Al2": {"Vzz_1e21_V_per_m2": 0.52, "asymmetry": 0.78, "Vzz_axis": "at 66° to its shortest bond (to Ag)", "isotope": "27Al", "quadrupole_coupling_size_MHz": 1.85, "highest_NQR_line_MHz": 0.507}}}, "structure": {"cell": {"a": 5.526, "b": 4.525, "c": 9.24, "beta": 90.51}, "sites": [["Y", "2m", 0.2406, 0, 0.749], ["Ag", "1b", 0, 0.5, 0], ["Ag", "1e", 0.5, 0.5, 0], ["Ag", "1f", 0, 0.5, 0.5], ["Ag", "2m", 0.2552, 0, 0.0933], ["Ag", "2m", 0.2699, 0, 0.4123], ["Al", "1h", 0.5, 0.5, 0.5], ["Al", "2n", 0.2427, 0.5, 0.2486]], "relaxed_in": "r²SCAN", "starting_structure": "a calculated one, made by putting other elements into a structure from the Materials Project or the Crystallography Open Database and relaxing it with the learned potential PET-OMat"}, "ground_state": {"method": "r²SCAN", "program": "dft", "energy_above_hull_meV_per_atom": 39, "magnetic_order": "none"}, "notes_on_the_results": {"notes": ["At Al1, a coarser mesh of k-points changes the gradient by 6%.", "At Al2, a coarser mesh of k-points changes the gradient by 9%.", "By Löwdin's projections, Al1's p orbital along the axis of Vzz holds 0.98 electrons, and the two across it 0.89 each on average; Al2's p orbital along the axis of Vzz holds 0.98 electrons, and the two across it 0.94 each on average. These counts move charge from anions to cations, so they compare only between sites with like neighbours, and to about 0.03 electron. In our tests an imbalance of under 0.2 electron followed the gradient poorly.", "At Y, Ag1, Ag2, Ag3, Ag4 and Ag5, a coarser mesh of k-points may change the gradient by up to a quarter, or by 0.04 × 10²¹ V/m² where it is small.", "Where the asymmetry is near 1, Vzz's sign and axis say little."]}, "run_times": {"this_property": ["r²SCAN single point with electric field gradients, 2 runs (12 atoms): 14 s (392 k-points) and 24 s (800 k-points) on 16 vCPUs (AMD EPYC).", "r²SCAN single point (12 atoms, 392 k-points): 22 s on 16 vCPUs (AMD EPYC).", "Together these used 16 vCPU-minutes."]}}